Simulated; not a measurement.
{"series": "Capture at the (+1/0) level of Ir on a cation's site, in several hosts", "what_changes": "the host", "about": "These values are gathered from the members' own records, and the series may have further members that aren't given here. A pair of members is compared in the methods that have both. The methods disagree on it if two put it in opposite orders, each by more than any stated margin, and it's otherwise too close to tell if one is within that margin. Signs are counted likewise. A percentage is null where the mean size is within the margin. Agreement between methods doesn't show that they're right.", "quantities": [{"quantity": "the level above the valence band, in eV", "methods_and_checks": ["DFT, in supercells of 120 to 224 sites, with the screened hybrid HSE06, r²SCAN with 1/ε∞ of exact exchange (DD-r²SCAN), the middle-range hybrid HISS and plain r²SCAN. Each has its own band edges and its own curves, along the line between the two charges' minima. A small v is a vacancy. HSE06's levels passed their lab check, missing 55 measured ones, mostly in Si, Ge and GaN, by 0.13 eV on average (10% of the gap), while HISS's and r²SCAN's failed it. HSE06's differences within a host missed by 0.14 eV, nearly their own mean size, its only three in oxides were about 0.4 eV too shallow, and no gate oxide or silicon nitride was checked."], "members": [{"member": "Ir_Ga in In₀.₅Ga₀.₅As, with In and Ga in alternate (001) planes (the real alloy is mostly random)", "note": "Its own record has further notes. It's outside the gap in r²SCAN.", "r²SCAN": 0.32}, {"member": "Ir_Ga in zinc-blende GaAs", "note": "Its own record has further notes.", "DD-r²SCAN": 0.54, "HISS": 0.54}, {"member": "Ir_In in zinc-blende InP", "note": "Its own record has further notes.", "HSE06": 0.7, "DD-r²SCAN": 0.74, "r²SCAN": 0.57}, {"member": "Ir_Cd in zinc-blende CdTe", "note": "Its own record has further notes."}, {"member": "Ir_Ga in zinc-blende GaP", "note": "Its own record has further notes.", "HSE06": 0.63}, {"member": "Ir_Zn in wurtzite ZnO", "note": "Its own record has further notes. It's outside the gap in r²SCAN.", "HSE06": 2.33, "DD-r²SCAN": 2.56, "HISS": 2.75}, {"member": "Ir_In in bixbyite In₂O₃", "note": "It lies on site 1 of In's 2 kinds (6 O at a mean 2.18 Å in the crystal). Its own record has further notes.", "HSE06": 2.14, "DD-r²SCAN": 2.6, "HISS": 2.56, "r²SCAN": 1.56}, {"member": "Ir_Sn in rutile SnO₂", "HSE06": 1.73, "DD-r²SCAN": 2.19, "HISS": 2.09, "r²SCAN": 1.13}, {"member": "Ir_Ga in crystalline InGaZnO₄, with Ga and Zn ordered in rows", "note": "Its own record has further notes.", "HSE06": 2.2, "DD-r²SCAN": 2.63, "HISS": 2.59, "r²SCAN": 1.4}, {"member": "Ir_Ga in wurtzite GaN", "HSE06": 1.92, "HISS": 2.13}, {"member": "Ir_Ti in tetragonal SrTiO₃", "note": "Its own record has further notes.", "HSE06": 1.64, "DD-r²SCAN": 1.85, "HISS": 1.97, "r²SCAN": 1.12}, {"member": "Ir_Ti in rutile TiO₂", "note": "Its own record has further notes.", "HSE06": 1.55, "DD-r²SCAN": 1.61, "HISS": 1.87, "r²SCAN": 1.01}, {"member": "Ir_Ge in rutile GeO₂", "HSE06": 1.45, "DD-r²SCAN": 1.93, "HISS": 1.81}, {"member": "Ir_Ga in β-Ga₂O₃", "note": "It lies on site 2 of Ga's 2 kinds (6 O at a mean 2.00 Å in the crystal).", "HSE06": 2.32, "DD-r²SCAN": 2.94, "HISS": 2.82, "r²SCAN": 1.65}, {"member": "Ir_Zr in monoclinic ZrO₂", "note": "Its own record has further notes.", "HSE06": 1.75, "r²SCAN": 1.23}, {"member": "Ir_Al in wurtzite AlN", "HSE06": 2.3, "DD-r²SCAN": 2.7, "HISS": 2.62, "r²SCAN": 1.84}, {"member": "Ir_Hf in monoclinic HfO₂", "note": "Its own record has further notes.", "HSE06": 1.66, "DD-r²SCAN": 1.91, "HISS": 1.94, "r²SCAN": 1.09}, {"member": "Ir_Si in β-Si₃N₄", "HSE06": 1.6, "DD-r²SCAN": 2.05, "HISS": 1.92}, {"member": "Ir_Al in α-Al₂O₃", "HSE06": 2.38, "DD-r²SCAN": 3.3, "HISS": 2.89, "r²SCAN": 1.77}]}, {"quantity": "the mean of the two charges' relaxation energies, in eV", "methods_and_checks": ["DFT, in supercells of 120 to 224 sites, with the screened hybrid HSE06, r²SCAN with 1/ε∞ of exact exchange (DD-r²SCAN), the middle-range hybrid HISS and plain r²SCAN. Each has its own band edges and its own curves, along the line between the two charges' minima. A small v is a vacancy. These missed their lab check: 20 in HSE06, mostly in GaN, were too large by 0.17 eV on average (53% of their mean), as an offset and not a factor, though changes within a host were good to 28%."], "members": [{"member": "Ir_Ga in In₀.₅Ga₀.₅As, with In and Ga in alternate (001) planes (the real alloy is mostly random)", "note": "Its own record has further notes.", "DD-r²SCAN": 0.14}, {"member": "Ir_Ga in zinc-blende GaAs", "note": "Its own record has further notes."}, {"member": "Ir_In in zinc-blende InP", "note": "Its own record has further notes.", "r²SCAN": 0.14}, {"member": "Ir_Cd in zinc-blende CdTe", "note": "Its own record has further notes."}, {"member": "Ir_Ga in zinc-blende GaP", "note": "Its own record has further notes."}, {"member": "Ir_Zn in wurtzite ZnO", "note": "Its own record has further notes. HSE06's, DD-r²SCAN's and HISS's rest on an extended curve.", "HSE06": 1.77, "HISS": 2.01}, {"member": "Ir_In in bixbyite In₂O₃", "note": "It lies on site 1 of In's 2 kinds (6 O at a mean 2.18 Å in the crystal). Its own record has further notes.", "HSE06": 0.7, "HISS": 0.81, "r²SCAN": 0.6}, {"member": "Ir_Sn in rutile SnO₂", "HISS": 0.76}, {"member": "Ir_Ga in crystalline InGaZnO₄, with Ga and Zn ordered in rows", "note": "Its own record has further notes. r²SCAN's rests on an extended curve.", "HSE06": 1.15, "HISS": 1.3, "r²SCAN": 0.99}, {"member": "Ir_Ga in wurtzite GaN", "r²SCAN": 0.57}, {"member": "Ir_Ti in tetragonal SrTiO₃", "note": "Its own record has further notes.", "HSE06": 0.88, "DD-r²SCAN": 0.88, "HISS": 0.98, "r²SCAN": 0.73}, {"member": "Ir_Ti in rutile TiO₂", "note": "Its own record has further notes.", "HSE06": 0.71}, {"member": "Ir_Ge in rutile GeO₂", "HSE06": 0.73, "DD-r²SCAN": 0.76, "r²SCAN": 0.66}, {"member": "Ir_Ga in β-Ga₂O₃", "note": "It lies on site 2 of Ga's 2 kinds (6 O at a mean 2.00 Å in the crystal).", "DD-r²SCAN": 0.83, "HISS": 0.86}, {"member": "Ir_Zr in monoclinic ZrO₂", "note": "Its own record has further notes.", "DD-r²SCAN": 0.88, "r²SCAN": 0.74}, {"member": "Ir_Al in wurtzite AlN", "DD-r²SCAN": 0.74, "r²SCAN": 0.66}, {"member": "Ir_Hf in monoclinic HfO₂", "note": "Its own record has further notes.", "HSE06": 1.41, "DD-r²SCAN": 1.49, "r²SCAN": 1.22}, {"member": "Ir_Si in β-Si₃N₄"}, {"member": "Ir_Al in α-Al₂O₃", "HSE06": 0.99, "DD-r²SCAN": 1.05, "HISS": 1.05}]}, {"quantity": "the classical barrier to capturing an electron, in eV, where the level is in the gap and the curves give one under 2.5", "methods_and_checks": ["DFT, in supercells of 120 to 224 sites, with the screened hybrid HSE06, r²SCAN with 1/ε∞ of exact exchange (DD-r²SCAN), the middle-range hybrid HISS and plain r²SCAN. Each has its own band edges and its own curves, along the line between the two charges' minima. A small v is a vacancy. These missed their lab check: half of 16 in HSE06 were 0.12 to 2.3 eV where the measured activation energy is under 0.09, so a high one doesn't show that the real capture is slow."], "members": [{"member": "Ir_Ga in In₀.₅Ga₀.₅As, with In and Ga in alternate (001) planes (the real alloy is mostly random)", "note": "Its own record has further notes. HISS's rests on an extended curve.", "HSE06": 0.01, "DD-r²SCAN": 0.01}, {"member": "Ir_Ga in zinc-blende GaAs", "note": "Its own record has further notes. HSE06's, DD-r²SCAN's, HISS's and r²SCAN's rest on an extended curve."}, {"member": "Ir_In in zinc-blende InP", "note": "Its own record has further notes. HSE06's, DD-r²SCAN's, HISS's and r²SCAN's rest on an extended curve."}, {"member": "Ir_Cd in zinc-blende CdTe", "note": "Its own record has further notes."}, {"member": "Ir_Ga in zinc-blende GaP", "note": "Its own record has further notes. HSE06's is not found, as the level stops moving."}, {"member": "Ir_Zn in wurtzite ZnO", "note": "Its own record has further notes. DD-r²SCAN's rests on an extended curve."}, {"member": "Ir_In in bixbyite In₂O₃", "note": "It lies on site 1 of In's 2 kinds (6 O at a mean 2.18 Å in the crystal). Its own record has further notes.", "HSE06": 0.02, "DD-r²SCAN": 0.01, "HISS": 0.01}, {"member": "Ir_Sn in rutile SnO₂", "HSE06": 0.08, "r²SCAN": 0.0}, {"member": "Ir_Ga in crystalline InGaZnO₄, with Ga and Zn ordered in rows", "note": "Its own record has further notes. DD-r²SCAN's rests on an extended curve.", "HSE06": 0.02, "DD-r²SCAN": 0.01, "HISS": 0.0}, {"member": "Ir_Ga in wurtzite GaN", "note": "HSE06's, DD-r²SCAN's and HISS's rest on an extended curve.", "r²SCAN": 0.07}, {"member": "Ir_Ti in tetragonal SrTiO₃", "note": "Its own record has further notes. HSE06's, DD-r²SCAN's, HISS's and r²SCAN's rest on an extended curve.", "r²SCAN": 0.07}, {"member": "Ir_Ti in rutile TiO₂", "note": "Its own record has further notes."}, {"member": "Ir_Ge in rutile GeO₂"}, {"member": "Ir_Ga in β-Ga₂O₃", "note": "It lies on site 2 of Ga's 2 kinds (6 O at a mean 2.00 Å in the crystal)."}, {"member": "Ir_Zr in monoclinic ZrO₂", "note": "Its own record has further notes. HSE06's and r²SCAN's rest on an extended curve."}, {"member": "Ir_Al in wurtzite AlN", "note": "HSE06's and r²SCAN's rest on an extended curve."}, {"member": "Ir_Hf in monoclinic HfO₂", "note": "Its own record has further notes. HSE06's and r²SCAN's rest on an extended curve."}, {"member": "Ir_Si in β-Si₃N₄", "note": "HSE06's is over 2.5."}, {"member": "Ir_Al in α-Al₂O₃", "note": "HSE06's is over 2.5."}]}, {"quantity": "the classical barrier to capturing a hole, in eV, where the level is in the gap and the curves give one under 2.5", "methods_and_checks": ["DFT, in supercells of 120 to 224 sites, with the screened hybrid HSE06, r²SCAN with 1/ε∞ of exact exchange (DD-r²SCAN), the middle-range hybrid HISS and plain r²SCAN. Each has its own band edges and its own curves, along the line between the two charges' minima. A small v is a vacancy. These missed their lab check: half of 16 in HSE06 were 0.12 to 2.3 eV where the measured activation energy is under 0.09, so a high one doesn't show that the real capture is slow."], "members": [{"member": "Ir_Ga in In₀.₅Ga₀.₅As, with In and Ga in alternate (001) planes (the real alloy is mostly random)", "note": "Its own record has further notes. HSE06's, DD-r²SCAN's and HISS's rest on an extended curve.", "HISS": 0.07}, {"member": "Ir_Ga in zinc-blende GaAs", "note": "Its own record has further notes. HSE06's, DD-r²SCAN's, HISS's and r²SCAN's rest on an extended curve."}, {"member": "Ir_In in zinc-blende InP", "note": "Its own record has further notes. HSE06's, DD-r²SCAN's, HISS's and r²SCAN's rest on an extended curve."}, {"member": "Ir_Cd in zinc-blende CdTe", "note": "Its own record has further notes. HSE06's, DD-r²SCAN's, HISS's and r²SCAN's rest on an extended curve.", "HSE06": 0.04, "HISS": 0.01, "r²SCAN": 0.04}, {"member": "Ir_Ga in zinc-blende GaP", "note": "Its own record has further notes. DD-r²SCAN's, HISS's and r²SCAN's rest on an extended curve."}, {"member": "Ir_Zn in wurtzite ZnO", "note": "Its own record has further notes. HSE06's, DD-r²SCAN's and HISS's rest on an extended curve."}, {"member": "Ir_In in bixbyite In₂O₃", "note": "It lies on site 1 of In's 2 kinds (6 O at a mean 2.18 Å in the crystal). Its own record has further notes. HSE06's, DD-r²SCAN's, HISS's and r²SCAN's rest on an extended curve."}, {"member": "Ir_Sn in rutile SnO₂"}, {"member": "Ir_Ga in crystalline InGaZnO₄, with Ga and Zn ordered in rows", "note": "Its own record has further notes.", "r²SCAN": 0.05}, {"member": "Ir_Ga in wurtzite GaN", "note": "HSE06's, DD-r²SCAN's, HISS's and r²SCAN's rest on an extended curve."}, {"member": "Ir_Ti in tetragonal SrTiO₃", "note": "Its own record has further notes. HSE06's, DD-r²SCAN's, HISS's and r²SCAN's rest on an extended curve.", "r²SCAN": 0.05}, {"member": "Ir_Ti in rutile TiO₂", "note": "Its own record has further notes.", "r²SCAN": 0.07}, {"member": "Ir_Ge in rutile GeO₂", "r²SCAN": 0.01}, {"member": "Ir_Ga in β-Ga₂O₃", "note": "It lies on site 2 of Ga's 2 kinds (6 O at a mean 2.00 Å in the crystal). DD-r²SCAN's and HISS's rest on an extended curve."}, {"member": "Ir_Zr in monoclinic ZrO₂", "note": "Its own record has further notes. HSE06's, DD-r²SCAN's and HISS's rest on an extended curve."}, {"member": "Ir_Al in wurtzite AlN", "note": "HSE06's, DD-r²SCAN's, HISS's and r²SCAN's rest on an extended curve."}, {"member": "Ir_Hf in monoclinic HfO₂", "note": "Its own record has further notes.", "HSE06": 0.04, "DD-r²SCAN": 0.09, "HISS": 0.08, "r²SCAN": 0.0}, {"member": "Ir_Si in β-Si₃N₄"}, {"member": "Ir_Al in α-Al₂O₃"}]}]}